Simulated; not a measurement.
{"formula": "Y2Ni2Cu3", "space_group": "C2/m", "property": "relaxed structure and formation energy", "method": {"name": "r²SCAN", "program": "dft", "known_error": "On alloys and other crystals with few anions or none in our tests, it missed measured formation enthalpies by 0.05 eV per atom and volumes by 1.5% on average. Its competing phases and elements may have used any of our builds. Put on one zero, their energies agreed within 0.13 meV per atom in nine of ten, but about one magnetic run in fifty ended in another state."}, "notes": ["A learned potential took the relaxation's first steps, and DFT finished it. No distortion of lower symmetry was looked for, except any that an order of spins or orbitals brings, so the crystal may be unstable against one.", "The hull is built from a list of measured and predicted phases of these elements, in the same method. Most of those were relaxed by a learned potential and then loosely by DFT, which in a few left the potential's cell as it was.", "In our tests the cohesive energies of 22 transition metals missed by 0.4 eV per atom on average, and a compound carries its elements' errors in proportion.", "The states at the Fermi level are averaged over about 0.1 eV.", "A label such as Cu1 counts that element's sites, in the structure's order.", "The formation energy is relative to hcp Y (ferromagnetic in r²SCAN, unlike the real metal; the moments lower that metal by about 40 meV per Y atom), ferromagnetic fcc Ni and fcc Cu.", "Our list of phases has no other structure of this formula, so none was compared."], "structure": {"cell": {"a": 9.593, "b": 4.025, "c": 6.31, "beta": 112.48}, "sites": [["Y", "4i", 0.3554, 0, 0.2515], ["Ni", "4i", 0.1134, 0, 0.4301], ["Cu", "2a", 0, 0, 0], ["Cu", "4i", 0.3638, 0, 0.7809]], "relaxed_in": "r²SCAN", "before_relaxation": {"source": "a calculated one from the Alexandria database", "space_group": "C2/m", "cell": {"a": 9.684, "b": 4.063, "c": 6.33, "beta": 111.49}, "sites": [["Y", "4i", 0.3562, 0, 0.2502], ["Ni", "4i", 0.1094, 0, 0.4291], ["Cu", "2a", 0, 0, 0], ["Cu", "4i", 0.36, 0, 0.7766]]}}, "values": {"formation_energy_eV_per_atom": -0.225, "energy_above_hull_meV_per_atom": 63, "cohesive_energy_eV_per_atom": 4.4, "band_gap_eV": 0.0, "states_at_fermi_level_per_eV_per_atom": 0.52, "unenhanced_sommerfeld_coefficient_mJ_per_K2_per_mol_of_atoms": 1.22, "density_g_per_cm3": 7.17, "volume_Å3_per_atom": 16.08, "magnetic_order": "none", "dimensions_of_bonding": 3, "is_polar": false, "nearest_neighbours_Å": {"Ni–Cu": 2.47, "Cu–Cu": 2.51, "Y–Ni": 2.78}, "neighbours": {"Y": "5 Ni (2 at 2.78, 1 at 2.94 and 2 at 3.05 Å), 8 Cu at 2.78 to 3.31 Å and 3 Y (1 at 3.30 and 2 at 3.65 Å)", "Ni": "4 Cu (2 at 2.47, 1 at 2.51 and 1 at 2.57 Å), 1 Ni at 2.64 Å and 5 Y (2 at 2.78, 1 at 2.94 and 2 at 3.05 Å)", "Cu1": "4 Cu at 2.51 Å, 2 Ni at 2.51 Å and 6 Y (2 at 3.16 and 4 at 3.19 Å) [icosahedron]", "Cu2": "3 Ni (2 at 2.47 and 1 at 2.57 Å), 3 Cu (2 at 2.51 and 1 at 2.99 Å) and 5 Y at 2.78 to 3.31 Å"}, "lowest_mixture_of_other_formulas": [{"formula": "Y3Ni7Cu2", "space_group": "R-3m", "share_of_atoms": 0.49, "formation_energy_eV_per_atom": -0.337, "structure_is_from": "Alexandria"}, {"formula": "YCu2", "space_group": "Imma", "share_of_atoms": 0.469, "formation_energy_eV_per_atom": -0.244, "structure_is_from": "the Materials Project"}, {"formula": "YCu5", "space_group": "P6/mmm", "share_of_atoms": 0.041, "formation_energy_eV_per_atom": -0.194, "structure_is_from": "the Materials Project"}], "energy_above_that_mixture_meV_per_atom": 63}, "notes_on_the_results": {"notes": ["No lower state came from starting with parallel or opposed spins."]}, "run_times": {"relaxation_and_ground_state": ["The learned potential PET-OMat, first guess at the structure, which DFT may not use (7 atoms): 10 s on 4 vCPUs (AMD EPYC).", "r²SCAN single point, 6 runs (7 atoms): from 6 s (288 k-points, light settings) to 21 s (288 k-points, spin-polarised, light settings) on 4 vCPUs (AMD EPYC), summing to 78 s.", "r²SCAN single point, 5 runs: from 10 s (7 atoms, 800 k-points) to 15 s (14 atoms, 144 k-points, spin-polarised, light settings) on 16 vCPUs (AMD EPYC), summing to 64 s.", "r²SCAN relaxation (7 atoms, 392 k-points, 6 steps): 14 s on 16 vCPUs (AMD EPYC).", "r²SCAN single point with band energies (7 atoms, 480 k-points, bands at 543 k-points): 12 s on 16 vCPUs (AMD EPYC).", "Together these used 30 vCPU-minutes."]}}